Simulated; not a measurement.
{"formula": "Ca5Mg", "space_group": "Cmmm", "property": "optical response and colour of a metal", "method": {"name": "r²SCAN", "program": "dft", "known_error": "In our tests on 21 metals, its reflectance near 633 nm missed the measured one by 4 percentage points in the median, but by 19 to 28 in copper, TiN and AuAl₂, and in an earlier test by 38 in VN."}, "notes": ["The spectrum is that of independent particles, without local fields or spin–orbit coupling. The free electrons' damping isn't calculated, but taken as 0.1 eV. The transitions between bands are smeared by 0.1 eV, and their lifetimes, which would smooth peaks and dips, are left out.", "A reflectance is a flat surface's at normal incidence, and the colour is that of its mirror reflection in daylight. They and ε are means over polarisations. The film is free-standing and has that mean ε, and the sunlight is AM1.5G. The sphere is far smaller than the wavelength, and a value for a range is a mean over photon energy.", "The lowest plasmon is taken as the first energy at which ε₁ rises through zero with an ε₂ under 2, or under 5 if that zero is sharp. The strongest peak of energy loss can lie far higher."], "structure": {"cell": {"a": 5.343, "b": 15.989, "c": 5.455}, "sites": [["Ca", "2a", 0, 0, 0], ["Ca", "4i", 0, 0.3378, 0], ["Ca", "4j", 0, 0.1581, 0.5], ["Mg", "2c", 0.5, 0, 0.5]], "relaxed_in": "r²SCAN", "starting_structure": "a calculated one from the Alexandria database"}, "values": {"unscreened_plasma_energy_of_free_electrons_eV": 3.83, "least_unscreened_plasma_energy_over_polarisations_eV": 3.6, "polarisation_of_plasmon_and_onset": "along c", "lowest_plasmon_eV": 4.36, "interband_onset_eV": null, "width_of_clear_window_above_plasmon_eV": 0.0, "reflectance_percent": {"450 nm": 67, "550 nm": 76, "633 nm": 78, "650 nm": 78}, "permittivity_at_633_nm": {"ε1": -9.7, "ε2": 4.7}, "interband_ε2": {"0.5 eV": 71, "0.75 eV": 26, "1 eV": 18, "1.25 eV": 13, "1.5 eV": 9.7, "2 eV": 4.2, "3 eV": 1.7, "5 eV": 2.9}, "plasmonic_quality_−ε1/ε2_at_633_nm": 2.1, "colour_CIELAB": {"L*": 90, "a*": -2, "b*": 8, "C*": 8}, "sunlight_absorbed_by_an_opaque_piece_percent": 24, "daylight_through_a_10_nm_film_percent": 62, "width_of_hyperbolic_range_eV": 0.0, "absorption_of_a_small_sphere_in_water_um2_per_um3": {"400 to 700 nm": 75, "700 to 1350 nm": 5.2}, "mean_interband_ε2_from_800_to_2500_nm": 22}, "ground_state": {"method": "r²SCAN", "program": "dft", "energy_above_hull_meV_per_atom": 35, "magnetic_order": "none"}, "notes_on_the_results": {"notes": ["The free electrons' plasma energy is 3.83 eV (3.9 along a, 3.6 along b and 4.0 along c). The plasmon is given for light polarised along c, where the crystal conducts best. With the transitions between bands, the lowest plasmon lies at 4.36 eV, where that polarisation's ε₁ rises through zero and ε₂, with the free electrons' part, is 2.0. By axis, the lowest plasmons are: 4.35 eV along a, 4.36 eV along b and 4.36 eV along c.", "Up to 8 eV, the mean ε₂ of the transitions between bands has local peaks of 2.8 at 3.4 eV and 3.0 at 4.9 eV. For light polarised along c, the ε₂ of the transitions between bands is already over 1 at 0.3 eV, the lowest energy that is looked at, so no onset is given. It is over 1 at the plasmon, so no clear window, in which it would stay under 1, opens there.", "Between 0.5 and 5 eV, a small sphere of it in water absorbs with its most prominent peak at 2.83 eV, where its cross-section for each volume is 153 μm² per μm³ and ε is −3.4 + 1.9i for the polarisation that absorbs most. The sphere's plasmon needs ε₁ near −3.5 and a small ε₂.", "From 4.71 eV to 4.83 eV, ε₁ is negative for one polarisation and positive for another. But to count as hyperbolic it has to be larger in size than ε₂ in both, and no such range is 0.05 eV wide. Within that stretch it comes nearest at 4.75 eV, where ε is −0.17 + 3.1i along a, 0.13 + 2.9i along b and 0.16 + 2.8i along c."]}, "run_times": {"this_property": ["r²SCAN single point with independent-particle optics (6 atoms, 240 k-points, 120-point k-mesh for the optics, 119 bands, k·p interpolation between the k-points): 62 s on 4 vCPUs (Intel Xeon)."]}}